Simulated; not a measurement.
{"formula": "CaAl3Ge", "space_group": "I4mm", "property": "electric field gradients and quadrupole couplings", "method": {"name": "r²SCAN", "program": "dft", "known_error": "In our tests on 74 crystals, 83 quadrupole couplings of various elements lay typically 10% from the measured ones, and within 25% four times in five, though small ones can be far off."}, "notes": ["The gradients are for atoms at rest. Vzz is the tensor's principal value of largest size. A coupling is the size of eQVzz/h, for the isotope's tabulated quadrupole moment Q (Stone, IAEA, INDC(NDS)-0833, 2021). A site's number counts its element's sites in the structure's order."], "caution": "Some of these results are doubtful; see the notes after them.", "structure": {"cell": {"a": 4.309, "c": 11.012}, "sites": [["Ca", "2a", 0, 0, 0], ["Al", "2a", 0, 0, 0.38], ["Al", "4b", 0, 0.5, 0.2477], ["Ge", "2a", 0, 0, 0.6096]], "relaxed_in": "r²SCAN", "starting_structure": "a calculated one from the Alexandria database"}, "values": {"sites": {"Ca": {"Vzz_1e21_V_per_m2": 0.04}, "Al1": {"Vzz_1e21_V_per_m2": 0.84, "asymmetry": 0.0, "Vzz_axis": "along c (towards a neighbouring Ge)", "isotope": "27Al", "quadrupole_coupling_size_MHz": 2.98, "highest_NQR_line_MHz": 0.894}, "Al2": {"Vzz_1e21_V_per_m2": 1.6, "asymmetry": 0.01, "Vzz_axis": "at right angles to c", "isotope": "27Al", "quadrupole_coupling_size_MHz": 5.67, "highest_NQR_line_MHz": 1.7}, "Ge": {"Vzz_1e21_V_per_m2": 1.16, "asymmetry": 0.02, "isotope": "73Ge", "quadrupole_coupling_size_MHz": 5.51, "highest_NQR_line_MHz": 0.919}}}, "ground_state": {"method": "r²SCAN", "program": "dft", "energy_above_hull_meV_per_atom": 90, "magnetic_order": "none"}, "notes_on_the_results": {"notes": ["By Löwdin's projections, Al1's p orbital along the axis of Vzz holds 0.74 electrons, and the two across it 0.83 each on average; Al2's p orbital along the axis of Vzz holds 0.60 electrons, and the two across it 0.73 each on average. These counts move charge from anions to cations, so they compare only between sites with like neighbours, and to about 0.03 electron. In our tests an imbalance of under 0.2 electron followed the gradient poorly.", "At Ca and Ge, a coarser mesh of k-points may change the gradient by up to a quarter, or by 0.04 × 10²¹ V/m² where it is small.", "At Ca the asymmetry comes out as 0.12, and 43Ca's coupling and highest NQR line as 0.039 and 0.008 MHz. Only Vzz is given as a value, and it shows only that the gradient is near zero, since in a metal so small a one may be mostly the k-mesh's noise.", "The remaining notes are on the crystal's structure and ground state.", "The crystal's relaxation began in space group Cm with 5 atoms in the primitive cell, and ended within 0.03 Å of the higher symmetry of space group I4mm."]}, "run_times": {"this_property": ["r²SCAN single point with electric field gradients, 2 runs (5 atoms): 14 s (1,944 k-points) and 21 s (4,000 k-points) on 16 vCPUs (AMD EPYC).", "r²SCAN single point (5 atoms, 864 k-points): 26 s on 4 vCPUs (AMD EPYC).", "Together these used 11 vCPU-minutes."]}}